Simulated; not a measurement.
{"formula": "Sc2SbTe", "space_group": "R-3m", "property": "orbital make-up of the electronic states", "method": {"name": "r²SCAN+rVV10, with Löwdin's projections of the states", "program": "our DFT code", "known_error": "In our tests on 61 crystals, our DFT code and VASP agreed within 0.05 eV on a centre and 1 point on a share nine times in ten, but another choice of orbitals often changes a share by 10 to 60% of itself, and typically moves a centre by 0.1 eV, or by 0.3 for an early metal's d and 0.7 for a metal's p."}, "notes": ["Our DFT code projects the states on free atoms' orbitals, made orthogonal by Löwdin's method, and our own script averages over energy, so counts and shares are approximate.", "A shell's centre is the mean energy of the middle 80% of its filled states, over all its element's atoms, and its marks are the means around their 10% and 90% points. Its count includes its share of the bonds, so a formally empty shell has one too.", "Energies are from the Fermi level, and states are counted down to −17 eV. A shell may have gaps between its marks, so its centre is a mean and needn't be a level. Weight in a distant band can pull a mark far out, and the centre too.", "Densities of states are of both spins, and are converged to about 5%, except beside narrow peaks and in dips. Those at the Fermi level are averaged over about 0.1 eV, so beside a steep edge they take in its tail.", "The rest of the states lies in shells that aren't named, such as most elements' outer s, or in no orbital, as between the atoms. Most metals' empty p shells aren't projected on, so their neighbours' counts and shares take in part of that weight.", "The d shell of Sc is wide enough to take in part of the neighbours' states, so its weight in the filled states and at the Fermi level can be too high.", "These states are calculated without spin–orbit coupling, which would split Sb 5p and Te 5p."], "caution": "The crystal's structure or ground state is in some doubt; see the notes after the results.", "values": {"filled_shells": {"Sc 3d": {"electrons_per_atom": 1.9, "centre_eV": -2.83, "lower_mark_eV": -7.0, "upper_mark_eV": -0.3}, "Sb 5s": {"electrons_per_atom": 1.6, "centre_eV": -10.11, "lower_mark_eV": -10.6, "upper_mark_eV": -8.9}, "Sb 5p": {"electrons_per_atom": 4.0, "centre_eV": -3.2, "lower_mark_eV": -5.1, "upper_mark_eV": -2.1}, "Te 5s": {"electrons_per_atom": 1.7, "centre_eV": -12.71, "lower_mark_eV": -13.2, "upper_mark_eV": -11.8}, "Te 5p": {"electrons_per_atom": 4.7, "centre_eV": -4.36, "lower_mark_eV": -5.7, "upper_mark_eV": -2.9}}, "states_at_the_fermi_level_per_eV_per_atom": 0.52, "mean_states_per_eV_per_atom_in_ranges_from_the_fermi_level": {"−1.5 to 0 eV": 0.19, "−0.3 to 0 eV": 0.4, "0 to 0.3 eV": 0.6, "0 to 1.5 eV": 1.55}, "shares_at_the_fermi_level_percent": {"Sc 3d": 87, "Te 5p": 3, "Sb 5p": 3, "the rest": 6}, "states_at_the_fermi_level_per_eV_per_atom_of_its_element": {"Sc 3d": 0.9, "Sb 5s": 0.005, "Sb 5p": 0.066, "Te 5s": 0.004, "Te 5p": 0.071}}, "structure": {"cell": {"a": 4.142, "c": 20.368}, "sites": [["Sc", "6c", 0, 0, 0.2542], ["Sb", "3a", 0, 0, 0], ["Te", "3b", 0, 0, 0.5]], "relaxed_in": "r²SCAN+rVV10", "starting_structure": "a calculated one from the Alexandria database"}, "ground_state": {"method": "r²SCAN+rVV10", "program": "our DFT code", "energy_above_hull_meV_per_atom": 34, "magnetic_order": "none"}, "notes_on_the_results": {"notes": ["Within 1.5 eV of the Fermi level the density of states, per eV and atom and averaged over about 0.1 eV, is highest (3.03) at +1.45 eV. Within 1.5 eV of the Fermi level it is lowest (0.066) at −1.25 eV.", "The remaining notes are on the crystal's structure and ground state.", "The crystal lies 34 meV per atom above another structure of this formula, one built by analogy with a form of Sc₂CTe, in space group P6_3/mmc."]}, "run_times": {"this_property": ["Our DFT code, r²SCAN+rVV10 single point with density of states (4 atoms, 10×10×10 k-mesh, 19×19×19 k-mesh for the density of states): 17 s on 16 vCPUs (AMD EPYC)."]}}